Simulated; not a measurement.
{"formula": "Zr10AuBi6", "space_group": "P-31m", "property": "electric field gradients and quadrupole couplings", "method": {"name": "r²SCAN", "program": "dft", "known_error": "These runs use's own PAW data, which differ from the ground state's."}, "notes": ["Spin–orbit coupling is left out, which can move the gradients at and beside Au and Bi. In our tests it moved some heavy elements' by next to nothing, and Bi's in Bi₂Se₃ by over half."], "caution": "Some of these results are doubtful; see the notes after them.", "structure": {"cell": {"a": 8.776, "c": 5.936}, "sites": [["Zr", "2c", "1/3", "2/3", 0], ["Zr", "2d", "1/3", "2/3", 0.5], ["Zr", "6k", 0.2634, 0, 0.2635], ["Au", "1a", 0, 0, 0], ["Bi", "6k", 0.3848, 0, 0.7558]], "relaxed_in": "r²SCAN", "starting_structure": "a guess, made by putting other elements into another crystal's structure, and relaxing or resizing it with learned potentials"}, "values": {"sites": {"Zr1": {"Vzz_1e21_V_per_m2": -3.35, "asymmetry": 0.0, "isotope": "91Zr", "quadrupole_coupling_size_MHz": 14.2, "highest_NQR_line_MHz": 4.27}, "Zr2": {"Vzz_1e21_V_per_m2": -2.99, "asymmetry": 0.0, "isotope": "91Zr", "quadrupole_coupling_size_MHz": 12.7, "highest_NQR_line_MHz": 3.81}, "Zr3": {"Vzz_1e21_V_per_m2": 2.67, "asymmetry": 0.87, "isotope": "91Zr", "quadrupole_coupling_size_MHz": 11.4, "highest_NQR_line_MHz": 3.07}, "Au": {"Vzz_1e21_V_per_m2": 14.3, "asymmetry": 0.0, "isotope": "197Au", "quadrupole_coupling_size_MHz": 189, "highest_NQR_line_MHz": 94.3}, "Bi": {"Vzz_1e21_V_per_m2": 13.5, "asymmetry": 0.48, "Vzz_axis": "towards a neighbouring Zr", "isotope": "209Bi", "quadrupole_coupling_size_MHz": 138, "highest_NQR_line_MHz": 22.6}}}, "ground_state": {"method": "r²SCAN", "program": "dft", "energy_above_hull_meV_per_atom": 20, "magnetic_order": "none"}, "notes_on_the_results": {"notes": ["The gradients are for atoms at rest. Vzz is the tensor's principal value of largest size. A coupling is the size of eQVzz/h, for the isotope's tabulated quadrupole moment Q (Stone, IAEA, INDC(NDS)-0833, 2021, and for Bi arXiv:2503.19488). A site's number counts its element's sites in the structure's order.", "By Löwdin's projections in the DFT code, Bi's p orbital along the axis of Vzz holds 1.19 electrons, and the two across it 1.23 each on average. These counts move charge from anions to cations, so they compare only between sites with like neighbours, and to about 0.03 electron. In our tests an imbalance of under 0.2 electron followed the gradient poorly.", "The gradient at Au is less sure than the known error says. Those of linear gold(I) were 11 to 38% too small, and those of square-planar gold(III) up to 1.9 mm/s off, most of all where the measured one is near zero.", "At Zr1, Zr2, Zr3 and Au, a coarser mesh of k-points may change the gradient by up to a quarter, or by 0.04 × 10²¹ V/m² where it is small.", "Where the asymmetry is near 1, Vzz's sign and axis say little."]}, "run_times": {"this_property": ["r²SCAN single point with electric field gradients (17 atoms, 588 k-points): 46 s on 4 vCPUs (AMD EPYC).", "r²SCAN single point with electric field gradients on a coarser k-mesh as a check (17 atoms, 324 k-points): 2.0 min on 4 vCPUs (Intel Xeon).", "r²SCAN single point (17 atoms, 324 k-points): 26 s on 16 vCPUs (AMD EPYC).", "Together these used 18 vCPU-minutes."]}}